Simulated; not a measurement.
{"material": "amorphous Ge₁₃Te₅₂S₃₅", "nominal_atomic_percent": {"Ge": 13.0, "S": 35.0, "Te": 52.0}, "how_its_cells_were_made": "A learned potential (a NEP) cooled 6 melts of about 100 atoms (starting temperature 1200 K) at 0.7 K/ps, under 0.3 GPa, and another, PET-MAD, annealed them. VASP, in r²SCAN+rVV10 without spin, then relaxed each glass's atoms and volume at 0 K. The melts were cooled under a load, which was chosen to bring six trial glasses near their measured densities. So fast a quench leaves more disorder than a real glass has, and the composition may really crystallise or unmix.", "cell": "Number 2 of 6. One cell's values scatter about the glass's.", "atoms_in_the_cell": {"Ge": 13, "S": 35, "Te": 52}, "structure": {"method": "A learned potential's quench, last relaxed in r²SCAN+rVV10 by our DFT code.", "cubic_cell_side_angstrom": 14.698, "positions_angstrom": {"Ge": [[4.51, 11.99, 10.27], [0.42, 9.66, 5.26], [7.01, 8.33, 10.35], [1.03, 11.96, 11.07], [13.14, 4.2, 5.37], [12.25, 1.47, 7.11], [10.2, 5.02, 11.6], [2.21, 8.05, 2.64], [12.72, 4.92, 13.84], [2.12, 10.93, 7.92], [6.87, 7.72, 7.44], [14.54, 6.74, 3.5], [11.38, 4.57, 8.25]], "S": [[13.19, 5.01, 3.3], [11.49, 3.51, 12.61], [0.62, 9.76, 11.37], [9.17, 8.4, 10.93], [5.67, 8.65, 12.12], [14.3, 3.6, 0.04], [13.46, 8.3, 4.69], [2.75, 12.27, 6.2], [0.48, 3.76, 6.18], [1.39, 8.95, 7.14], [7.01, 9.68, 8.57], [3.02, 12.55, 11.86], [3.85, 8.01, 1.2], [12.14, 5.81, 6.56], [9.4, 3.73, 7.69], [3.28, 2.78, 3.85], [3.45, 1.43, 12.03], [14.08, 0.23, 6.94], [6.64, 6.41, 9.28], [6.37, 11.65, 11.25], [11.83, 2.43, 5.11], [2.03, 10.01, 3.71], [4.36, 13.78, 8.92], [0.34, 7.53, 1.48], [1.94, 6.41, 4.19], [10.6, 0.21, 7.82], [11.38, 6.0, 9.92], [8.33, 3.97, 11.05], [14.2, 11.65, 5.71], [5.89, 13.14, 1.59], [12.82, 2.97, 8.67], [0.6, 12.23, 8.9], [13.86, 6.4, 12.78], [3.75, 10.17, 9.17], [11.35, 5.82, 0.7]], "Te": [[4.97, 11.57, 5.73], [14.43, 13.89, 12.21], [1.91, 9.13, 13.35], [0.92, 1.51, 5.45], [5.95, 6.43, 13.1], [6.65, 2.99, 6.08], [9.46, 10.83, 0.04], [5.84, 2.8, 0.44], [9.64, 11.36, 11.24], [0.39, 4.4, 11.26], [8.83, 0.53, 5.37], [7.75, 5.03, 0.92], [14.09, 11.02, 1.75], [0.52, 6.35, 9.36], [7.04, 14.47, 12.47], [8.47, 1.84, 13.68], [8.5, 11.77, 4.2], [0.09, 13.58, 2.98], [12.23, 10.38, 11.11], [10.26, 3.8, 1.55], [12.22, 10.3, 14.44], [10.37, 14.03, 11.71], [9.11, 7.92, 6.19], [10.64, 13.49, 4.03], [6.19, 13.52, 7.41], [9.16, 9.6, 2.6], [1.69, 2.44, 9.48], [4.68, 3.47, 11.76], [4.93, 7.0, 5.92], [12.61, 14.31, 10.16], [4.85, 1.27, 4.68], [9.57, 7.18, 12.98], [1.87, 0.09, 1.34], [12.08, 9.25, 8.56], [7.43, 1.44, 3.06], [11.97, 11.14, 6.62], [4.65, 0.22, 13.85], [9.26, 2.15, 9.54], [3.37, 3.99, 7.97], [8.89, 5.73, 4.59], [5.97, 11.16, 0.1], [1.66, 11.41, 0.06], [12.12, 0.2, 14.7], [6.16, 9.02, 1.93], [5.8, 2.79, 8.71], [6.34, 6.14, 3.56], [13.26, 2.12, 1.62], [3.43, 4.04, 1.2], [3.83, 13.24, 2.82], [9.49, 0.29, 1.12], [3.27, 5.37, 13.28], [3.23, 6.48, 9.36]]}}, "density": {"method": "The volume that VASP's r²SCAN+rVV10 gave after the learned potential's quench.", "known_error": "It was about 4% under the measured density in 32 chalcogenide glasses and films.", "g_per_cm3": 4.55}, "thermal_conductivity": {"method": "Calculated by the harmonic theory of Allen and Feldman, in r²SCAN+rVV10 without spin, by our plane-wave PAW DFT code. That relaxed the cell's atoms again at its volume, to 0.003 eV/Å, and found its force constants by perturbation theory, at 300 eV and Γ. They were interpolated to 4×4×4 wavevectors, with the long-ranged forces of the Born charges. A mode's diffusivity sums its couplings to the others by the heat flux, and we gave that sum's delta function a Gaussian's standard deviation of 0.4 meV, which is four spacings of the lower half of the modes. The modes have Bose–Einstein statistics, and the structure is frozen at every temperature. Anharmonicity, the long free paths of sound waves, any electrons' heat and a film's interfaces are left out.", "known_error": "It usually reads low, and it failed its check on changes. For about 35 chalcogenide glasses and films at room temperature, it gave a median of about 0.75 of the measured value, and 0.6 to 1.15 for eight in ten. Most bulk selenides read about 0.7, as did Ge₂Sb₂Te₅, the best-measured film, while one laboratory's films and two Te-rich glasses mostly read high. It followed the changes among bulk Ge–Ga–Se glasses, but among like tellurides it did worse than assuming none. Other temperatures are unchecked, and many such glasses soften or crystallise below 600 K.", "at_300_k_w_per_m_k": 0.131, "along_x_y_and_z_at_300_k_w_per_m_k": [0.14, 0.102, 0.15], "by_temperature_w_per_m_k": {"100 K": 0.12, "150 K": 0.126, "200 K": 0.129, "250 K": 0.13, "300 K": 0.131, "400 K": 0.132, "500 K": 0.132, "600 K": 0.132}}, "dielectric_response": {"method": "Perturbation theory in r²SCAN+rVV10 by our DFT code, on one shifted k-point, with the ions' part from the harmonic modes at Γ. One soft mode can dominate that part in a cell.", "known_error": "These weren't checked against measurements, and defect levels in a quenched cell's gap can inflate them. In 99 chalcogenide cells the electronic constant was a median 6% above that of a method in VASP, and the static one 9%. In this cell, the program warned that the k-points may be too few for this response.", "electronic_dielectric_constant": 11.4, "static_dielectric_constant": 23.6, "mean_born_charges_e": {"Ge": 2.93, "S": -1.72, "Te": 0.43}}, "run_times": ["r²SCAN+rVV10 relaxation, perturbation theory with a field and Allen–Feldman sums in our DFT code (100 atoms): 1,023 s on 16 vCPUs (AMD EPYC)."]}